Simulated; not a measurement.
{"formula": "Cs2VF6", "space_group": "Cmcm", "property": "effective masses", "method": {"name": "r²SCAN+U without spin–orbit coupling or phonons, as the bare bands' conductivity masses, averaged over each edge's carriers at 300 K", "program": "The DFT code and BoltzTraP2 26.3.1"}, "notes": ["A carrier's mass is the harmonic mean over directions.", "The distance to the next band is the least at one k-point, among the states within 0.1 eV of the edge.", "A density-of-states mass is that of one band with both spins which would hold as many carriers.", "The moments are held in their order, which a real crystal may have lost at 300 K. Another order, even of nearly the same energy, can halve or double a heavy mass.", "Values are capped at 50 mₑ. A heavier mass is only rough, and the interpolation's noise can make it far too light.", "These masses can depend strongly on the U, and with the same U two codes differed by a quarter in one of our tests. Real carriers in such a crystal may hop as small polarons, which are left out.", "Coordinates of k are in the reciprocal axes of the conventional cell.", "The remaining notes are on the crystal's structure and ground state.", "In our tests on five chlorides and bromides, the gap in r²SCAN with a U was up to 1.5 eV too narrow. We have tested no fluoride, whose gap may be several eV too narrow.", "r²SCAN+U can choose the wrong magnetic order, or give one to a crystal that really has none.", "A U can give moments to a compound with one d electron that really has none, as it does the metal SrVO₃, and VO₂, whose ions really pair."], "caution": "Some of these results are doubtful; see the notes after them.", "values": {"electron_mass_mₑ": "over 50", "electron_masses_by_direction_mₑ": {"along a": 30, "along c": "over 50", "along b": "over 50"}, "electron_density_of_states_mass_mₑ": 17, "effective_density_of_conduction_states_at_300_K_per_cm3": 1.7e+21, "conduction_bottom_at": "zone-boundary point k = (0.5, 0.5, 0)", "distance_to_the_next_conduction_band_of_its_spin_eV": 0.0, "distance_to_the_conduction_bottom_of_the_other_spin_eV": 0.76, "hole_mass_mₑ": "over 50", "hole_masses_by_direction_mₑ": {"along a": 22, "along c": "over 50", "along b": "over 50"}, "hole_density_of_states_mass_mₑ": 19, "effective_density_of_valence_states_at_300_K_per_cm3": 2.1e+21, "valence_top_at": "near k = (0.57, 0, 0)", "distance_to_the_next_valence_band_of_its_spin_eV": 0.0, "distance_to_the_valence_top_of_the_other_spin_eV": 2.54}, "structure": {"cell": {"a": 6.189, "b": 14.61, "c": 7.274}, "sites": [["Cs", "4c", 0, 0.0462, 0.25], ["Cs", "4c", 0, 0.7283, 0.25], ["V", "4c", 0, 0.3854, 0.25], ["F", "4c", 0, 0.2596, 0.25], ["F", "4c", 0, 0.5074, 0.25], ["F", "16h", 0.2182, 0.3823, 0.0708]], "relaxed_in": "r²SCAN+U (U = 1 eV on V)", "starting_structure": "a calculated one from the Materials Project"}, "ground_state": {"method": "r²SCAN+U", "program": "dft", "energy_above_hull_meV_per_atom": 0, "magnetic_order": "ferromagnetic", "kind_of_order_is_decided_in_this_method": false}, "notes_on_the_results": {"notes": ["The conduction band comes within 0.02 eV of its bottom at a point near k = (0.57, 0, 0) too.", "Electrons, whose edge lies at the zone-boundary point k = (0.5, 0.5, 0): 29.8 mₑ along a, 54 along c and 160 along b, with a harmonic mean of 51. Their band comes within 0.02 eV of that edge at a point near k = (0.57, 0, 0), where the gap counts as direct. Their density-of-states mass, that of one band with both spins which would hold as many carriers as all their valleys do, is 16.6 mₑ. At the edge's own wavevector, the next band of its spin lies 0.05 eV higher. Among the states within 0.1 eV of the edge, that vertical distance falls to zero. The other spin's edge lies about 0.76 eV higher.", "Holes, whose edge lies at a point near k = (0.57, 0, 0): 22.3 mₑ along a, 100 along c and 1000 along b, with a harmonic mean of 54. Their density-of-states mass, that of one band with both spins which would hold as many carriers as all their valleys do, is 18.8 mₑ. At the edge's own wavevector, the next band of its spin lies 0.02 eV lower. Among the states within 0.1 eV of the edge, that vertical distance falls to zero. The other spin's edge lies about 2.54 eV lower.", "The gap of these bands, 1.46 eV, is well under HSE06's, 3.41, but HSE06 can overstate the gaps of such compounds, so either may be the nearer.", "The remaining notes are on the crystal's structure and ground state.", "The magnetic order is undecided, since the lowest states are too close to rank with confidence."], "on_the_method": {"known_error": "We have no test on magnets or on bands as narrow as its electrons' and holes', whose masses depend strongly on the functional and the U, and whose real carriers often hop as small polarons."}}, "run_times": {"this_property": ["r²SCAN+U single point with band energies, 5 runs (18 atoms, 120 k-points, spin-polarised): from 12 s (bands at 1 k-point) to 47 s (bands at 320 k-points) on 16 vCPUs (AMD EPYC), summing to 2.4 min.", "BoltzTraP2, band interpolation and Boltzmann transport (18 atoms, 6 bands, 72 irreducible k-points): 3 s on 4 vCPUs (Intel Xeon).", "Together these used 39 vCPU-minutes."]}}